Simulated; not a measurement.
{"formula": "AgZnGaTe3", "space_group": "Cm", "property": "point defect", "of": {"defect": "Te vacancy", "site": ["Te", "2a", 0.4971, 0, 0.7254]}, "method": {"name": "r²SCAN+rVV10 supercell at one k-point, searched from several starting structures in PBEsol, corrected for its size, and set against HSE06's band edges", "program": "VASP 6.6.1, with our DFT code for the band edges and the permittivity, and pydefect 0.10.1 for the correction", "known_error": "Seven anion vacancies' levels were 0.6 eV from measured ones on average; formation energies were 0.5 eV off for Schottky and Frenkel pairs, nearly all in halides, and a like calculation of neutral oxygen vacancies was 0.8 eV off."}, "notes": ["The remaining notes are on the crystal's structure and ground state.", "r²SCAN+rVV10 puts Cu's and Ag's filled d levels too high, so such a compound's gap is typically 0.6 to 1.1 eV too narrow, and can close.", "With spin–orbit coupling a gap in r²SCAN+rVV10 is usually too narrow, so it needn't be nearer the real one than the gap without."], "caution": "Some of these results are doubtful; see the notes after them.", "values": {"host_band_gap_eV": 0.98, "stable_charges": [0, -1, -2], "transition_levels": [{"charges": "0/-1", "above_valence_band_eV": 0.59, "below_conduction_band_eV": 0.39}, {"charges": "-1/-2", "above_valence_band_eV": 0.75, "below_conduction_band_eV": 0.23}], "formation_energy_with_fermi_level_at_valence_band_top_eV": {"+2": 2.21, "+1": 2.54, "0": 1.77, "-1": 2.35, "-2": 3.1}, "formation_energy_with_fermi_level_in_mid_gap_eV": 1.77, "growth_for_these_energies": {"favours_the_defect": "most", "chemical_potentials_from_elements_at_0_K_eV": {"Te": -0.35}, "in_equilibrium_with": ["the phases into which the crystal would decompose, in its place", "elemental Ag", "solid ZnTe from the Materials Project", "solid AgGaTe₂ from the Materials Project", "solid ZnGa₂Te₄ from the Materials Project"]}, "opposite_growth": {"chemical_potentials_from_elements_at_0_K_eV": {"Te": 0.0}, "in_equilibrium_with": ["the phases into which the crystal would decompose, in its place", "elemental Te"], "adds_to_formation_energy_eV": 0.35}, "unpaired_electrons": {"0": 0, "-1": 1, "-2": 0}, "capture_of_a_carrier": {"charge_before": -1, "captures": "hole", "zero_phonon_line_eV": 0.59, "relaxation_energy_eV": 0.31, "mean_phonon_energy_meV": 9, "huang_rhys_factor": 33.2, "classical_barrier_to_nonradiative_capture_eV": 0.06, "emission_peak_if_radiative_eV": null, "emission_width_at_300_K_eV": null}}, "structure": {"cell": {"a": 14.475, "b": 4.325, "c": 6.264, "beta": 115.54}, "sites": [["Ag", "2a", 0, 0, 0], ["Zn", "2a", 0.3327, 0, 0.3272], ["Ga", "2a", 0.6645, 0, 0.6748], ["Te", "2a", 0.1719, 0, 0.4286], ["Te", "2a", 0.4971, 0, 0.7254], ["Te", "2a", 0.8269, 0, 0.0819]], "relaxed_in": "r²SCAN+rVV10", "starting_structure": "a calculated one, made by putting other elements into a structure from the Materials Project or the Crystallography Open Database and relaxing it with the learned potential PET-OMat"}, "ground_state": {"method": "r²SCAN+rVV10", "program": "our DFT code", "energy_above_hull_meV_per_atom": 17, "magnetic_order": "none"}, "notes_on_the_results": {"notes": ["Charges from +2 to −2 were calculated, in a supercell of 48 atoms whose images lie 10.7 Å apart. There, at one mean-value k-point, away from Γ, VASP relaxed 17 defect structures with PBEsol, and then, with r²SCAN+rVV10, the best at each charge that the defect held. A relaxation stops, often at its first step in the second functional, once it is predicted to gain under 4 meV more in the first or 8 meV in the second, and that gain is counted. One that runs out of steps may have up to 50 meV left. The size correction (after Kumagai and Oba) uses a static permittivity of 10.5 to 11.2 by axis, from our DFT code's perturbation theory with r²SCAN. That functional gives this crystal a direct gap of only 0.53 eV, so the permittivity is a rough one, from a coarse k-mesh that avoids the points of high symmetry. Of three sites it is on the one that is lowest at a charge of +2, by 0.31 and 0.38 eV in PBEsol. Its other charges were started only there, and on another site its levels may differ.", "Aligned by the mean electrostatic potential, HSE06's valence-band top lies 0.27 eV below r²SCAN+rVV10's, and its conduction-band bottom 0.22 eV above r²SCAN+rVV10's, whose gap is 0.49 eV with the supercell's settings. These values leave out spin–orbit coupling, which narrows the ground state's gap by 0.11 eV. Unless it is said below, a deep level stays put while those edges move, so its depth changes by that edge's shift.", "No positive state was found to be stable in the gap (though the crossing (+2/0) lies only 0.22 eV inside the valence band).", "At a charge of 0, one Ag atom nearby moves 1.0 Å towards the site, and then has 1 Ga at 2.70 Å, 1 Ag at 2.86 Å and 3 Te at 2.87 to 3.12 Å, while one other Ag atom moves 1.0 Å towards the site. At a charge of −1, with one unpaired electron and 60% of the atoms' spin on one Ga, one Zn, one Te and two Ag, one Ag atom nearby moves 1.6 Å towards the site, and then has 1 Ag at 2.70 Å, 1 Zn at 2.70 Å, 1 Ga at 2.70 Å and 1 Te at 2.77 Å, while one other Ag atom moves 1.6 Å towards the site. At a charge of −2, one Ag atom nearby moves 1.6 Å towards the site, and then has 1 Zn at 2.61 Å, 1 Ga at 2.69 Å, 1 Ag at 2.71 Å and 1 Te at 2.80 Å, while one other Ag atom moves 1.6 Å towards the site.", "At a charge of +2 it or the atoms near it can rearrange, but the best such structure that was found misses being stable by 0.44 eV where it comes nearest: its nearest Ga (at first 2.58 Å away) moves about 0.75 Å outwards, its nearest Zn (at first 2.60 Å away) moves about 0.7 Å outwards, and its 2 nearest Ag (at first 2.75 Å away) move about 0.5 Å outwards.", "These energies put the crystal 17 meV per atom above its competing phases of other formulas, which is within the functional's error, so it is taken as level with them, which narrows the chemical potentials' range or fixes them.", "At a charge of −1 the defect can capture a hole from the valence-band top, which frees 0.59 eV. The atoms then move, by 16.8 amu^½ Å in mass-weighted distance, and give 0.31 eV to phonons, so the emission peaks at 0.28 eV. Of that relaxation, 0.03 eV is the correction for the cell's size, mostly for the ions' polarisation beyond it. The motion and its forces are only those within the cell. By the forces that set off that motion, the phonons' mean energy is 9 meV, and so the Huang–Rhys factor is 33. That makes the band 0.13 eV wide at half its height in the cold, and 0.30 eV at 300 K. The two states' parabolas cross 0.06 eV up, which is the classical barrier to capture without light. Any error in HSE06's gap passes into these energies. Stiff modes rule the phonons' mean energy, so the Huang–Rhys factor is a lower bound. By these energies so much of what the capture frees goes to phonons that it would hardly give light, so its peak and width are only for information. In our tests in GaN, this method's emission peaks were 0.15 to 0.9 eV too low.", "That near the conduction-band bottom, and at so high a charge, (−1/−2) may not lie in the gap at all, given the error of the correction for the cell's size.", "The charge −1 is stable by only 0.08 eV, which is within this method's error, so it may not be stable at all. Only the nearest neighbours are listed, so longer bonds may be left out."]}, "run_times": {"this_property": ["Our DFT code, r²SCAN single point, 2 runs (6 atoms): 7 s (48 k-points) and 25 s (192 k-points) on 4 vCPUs (Intel Xeon).", "Our DFT code, r²SCAN single point with band energies, 3 runs (6 atoms, 135 k-points): from 12 s (bands at 4 k-points) to 43 s (bands at 204 k-points) on 4 vCPUs (Intel Xeon 6975P-C), summing to 71 s.", "Our DFT code, HSE06 single point with band energies (6 atoms, 100 k-points, bands at 3 k-points): 87 s on 16 vCPUs (AMD EPYC).", "Our DFT code, HSE06 single point (6 atoms, 100 k-points): 37 s on 16 vCPUs (AMD EPYC 9R45).", "Our DFT code, r²SCAN DFPT permittivity and Born charges with their ground state (6 atoms, 48 k-points): 2.8 min on 4 vCPUs (AMD EPYC 9R45).", "Our DFT code, r²SCAN DFPT Γ-point phonons with their ground state (6 atoms, 48 k-points): 9.1 min on 4 vCPUs (AMD EPYC 9R45).", "pydefect, finite-size charge corrections, 18 runs: 2 to 3 s each on 4 vCPUs, summing to 40 s.", "Its runs, timed or not, include those on the perfect crystal, and any on an element, but not those behind its hull of competing phases."]}}